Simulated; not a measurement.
{"formula": "Nb3Cl7", "space_group": "Cmce", "property": "Bader charges", "method": {"name": "r²SCAN, with Bader's analysis of the density", "program": "our DFT code", "known_error": "In our tests on over 100 crystals, our DFT code's and VASP's mean charges of an element differed by 0.01 e in the median, and by about 0.3 e at most, in perchlorates, where our DFT code's match a calculation with all the electrons."}, "notes": ["Sites are numbered by element in the order of the structure's list, and are given only where an element's atoms differ by 0.05 e or more.", "A Bader charge is not an oxidation state: in a salt it's usually smaller, and in an alloy it also counts how the atoms share the space.", "Our own script averages the atoms' charges, and gives any maximum of the density on a bond between two like atoms of a non-metal or metalloid to those atoms."], "structure": {"cell": {"a": 13.593, "b": 12.581, "c": 11.112}, "sites": [["Nb", "8f", 0, 0.1346, 0.0962], ["Nb", "16g", 0.1087, 0.0619, 0.8881], ["Cl", "8d", 0.2519, 0, 0], ["Cl", "8e", 0.25, 0.3578, 0.25], ["Cl", "8f", 0, 0.1479, 0.7338], ["Cl", "16g", 0.1239, 0.0919, 0.2469], ["Cl", "16g", 0.1246, 0.2362, 0.9877]], "relaxed_in": "r²SCAN", "starting_structure": "a measured one from the Crystallography Open Database"}, "values": {"mean_charges_e": {"Nb": 1.39, "Cl": -0.6}, "charges_of_unlike_sites_e": {"Nb1": 1.32, "Nb2": 1.43, "Cl1": -0.57, "Cl2": -0.66, "Cl3": -0.63, "Cl4": -0.58, "Cl5": -0.58}, "mean_basin_volumes_Å3": {"Nb": 14.0, "Cl": 26.7}}, "ground_state": {"method": "r²SCAN", "program": "our DFT code", "energy_above_hull_meV_per_atom": 0, "magnetic_order": "none"}, "notes_on_the_results": {"notes": ["The basins leave out 4% of the cell, where the density is under 0.001 electrons per bohr³.", "The remaining notes are on the crystal's structure and ground state.", "At its size, the gap in r²SCAN is typically 20 to 40% too narrow, by our tests, and can be under half the real one."]}, "run_times": {"this_property": ["Our DFT code, r²SCAN single point with Bader charges (40 atoms, 48 k-points): 30 s on 16 vCPUs (AMD EPYC)."]}}